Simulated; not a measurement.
{"formula": "C31H24N9O", "space_group": "P1", "property": "Bader charges", "method": {"name": "r²SCAN+rVV10, with Bader's analysis of the density", "program": "our DFT code", "known_error": "In our tests on over 100 crystals, our DFT code's and VASP's mean charges of an element differed by 0.01 e in the median, and by about 0.3 e at most, in perchlorates, where our DFT code's match a calculation with all the electrons."}, "notes": ["Sites are numbered by element in the order of the structure's list, and are given only where an element's atoms differ by 0.05 e or more.", "A Bader charge is not an oxidation state: in a salt it's usually smaller, and in an alloy it also counts how the atoms share the space.", "Our own script averages the atoms' charges, and gives any maximum of the density on a bond between two like atoms of a non-metal or metalloid to those atoms.", "The remaining notes are on the crystal's structure and ground state.", "r²SCAN+rVV10 can choose the wrong magnetic order, or give one to a crystal that really has none."], "caution": "The crystal's structure or ground state is in some doubt; see the notes after the results.", "values": {"mean_charges_e": {"C": 0.33, "H": 0.08, "O": -1.11, "N": -1.24}, "charges_of_unlike_sites_e": {"C1": -0.02, "C2": 0.04, "C3": -0.01, "C4": -0.01, "C5": 0.03, "C6": -0.01, "C7": 0.96, "C8": 0.23, "C9": 0.92, "C10": 0.95, "C11": 0.93, "C12": 0.21, "C13": 0.03, "C14": -0.01, "C15": -0.01, "C16": -0.02, "C17": -0.02, "C18": 0.03, "C19": 0.2, "C20": 0.95, "C21": 0.94, "C22": 0.24, "C23": 0.25, "C24": 0.52, "C25": 0.23, "C26": -0.02, "C27": 0.5, "C28": 0.93, "C29": 0.93, "C30": 0.21, "C31": 0.25, "H1": 0.07, "H2": 0.07, "H3": 0.09, "H4": 0.09, "H5": 0.09, "H6": 0.1, "H7": 0.1, "H8": 0.09, "H9": 0.09, "H10": 0.07, "H11": 0.06, "H12": 0.11, "H13": 0.07, "H14": 0.09, "H15": 0.05, "H16": 0.06, "H17": 0.09, "H18": 0.08, "H19": 0.08, "H20": 0.11, "H21": 0.03, "H22": 0.01, "H23": 0.06, "H24": 0.12, "N1": -1.27, "N2": -1.27, "N3": -1.27, "N4": -1.26, "N5": -1.26, "N6": -1.26, "N7": -1.03, "N8": -1.26, "N9": -1.25}, "mean_basin_volumes_Å3": {"C": 9.5, "H": 6.3, "O": 13.2, "N": 21.0}}, "structure": {"cell": {"a": 6.846, "b": 7.716, "c": 13.718, "alpha": 105.57, "beta": 92.49, "gamma": 106.64}, "sites": [["C", "1a", 0, 0, 0], ["C", "1a", 0.0031, 0.8164, 0.0011], ["C", "1a", 0.0645, 0.1493, 0.0861], ["C", "1a", 0.0779, 0.7939, 0.0941], ["C", "1a", 0.1391, 0.1267, 0.1791], ["C", "1a", 0.1449, 0.9439, 0.1797], ["C", "1a", 0.184, 0.4581, 0.271], ["C", "1a", 0.2017, 0.2798, 0.2688], ["C", "1a", 0.2286, 0.5908, 0.6274], ["C", "1a", 0.2851, 0.2614, 0.3598], ["C", "1a", 0.2903, 0.3816, 0.7185], ["C", "1a", 0.2904, 0.5648, 0.7203], ["C", "1a", 0.3542, 0.7169, 0.8112], ["C", "1a", 0.353, 0.9013, 0.8116], ["C", "1a", 0.4194, 0.0496, 0.8982], ["C", "1a", 0.4255, 0.6913, 0.9037], ["C", "1a", 0.4924, 0.8397, 0.9905], ["C", "1a", 0.4922, 0.0245, 0.9909], ["C", "1a", 0.56, 0.178, 0.0804], ["C", "1a", 0.5642, 0.3615, 0.08], ["C", "1a", 0.6309, 0.1556, 0.173], ["C", "1a", 0.6239, 0.8819, 0.4122], ["C", "1a", 0.6914, 0.9872, 0.6019], ["C", "1a", 0.6627, 0.7541, 0.315], ["C", "1a", 0.7251, 0.6842, 0.5036], ["C", "1a", 0.7252, 0.1959, 0.6185], ["C", "1a", 0.7602, 0.5657, 0.4031], ["C", "1a", 0.8653, 0.6818, 0.8191], ["C", "1a", 0.9312, 0.4776, 0.9109], ["C", "1a", 0.9361, 0.6623, 0.9124], ["C", "1a", 0.9784, 0.9827, 0.5006], ["H", "1a", -0.0052, 0.122, 0.4925], ["H", "1a", 0.0325, 0.901, 0.4364], ["H", "1a", 0.0664, 0.9949, 0.5715], ["H", "1a", 0.0605, 0.2874, 0.0835], ["H", "1a", 0.0813, 0.6557, 0.0968], ["H", "1a", 0.2022, 0.9231, 0.2492], ["H", "1a", 0.2967, 0.9249, 0.7429], ["H", "1a", 0.4271, 0.5523, 0.9057], ["H", "1a", 0.4159, 0.1882, 0.8965], ["H", "1a", 0.4651, 0.8276, 0.4259], ["H", "1a", 0.5288, 0.9113, 0.5979], ["H", "1a", 0.5469, 0.8157, 0.0595], ["H", "1a", 0.5666, 0.6304, 0.5176], ["H", "1a", 0.5545, 0.7471, 0.2524], ["H", "1a", 0.6394, 0.2245, 0.559], ["H", "1a", 0.6671, 0.2477, 0.6898], ["H", "1a", 0.6545, 1.0254, 0.4072], ["H", "1a", 0.7232, 0.4196, 0.4049], ["H", "1a", 0.7767, 0.9622, 0.6631], ["H", "1a", 0.8289, 0.687, 0.5667], ["H", "1a", 0.8183, 0.8096, 0.2963], ["H", "1a", 0.8872, 0.2765, 0.627], ["H", "1a", 0.9202, 0.6112, 0.3893], ["H", "1a", 0.9452, 0.0216, 0.9303], ["O", "1a", 0.6278, 0.5669, 0.3207], ["N", "1a", 0.1645, 0.6028, 0.2714], ["N", "1a", 0.1818, 0.6156, 0.551], ["N", "1a", 0.2893, 0.231, 0.7186], ["N", "1a", 0.3531, 0.2426, 0.4339], ["N", "1a", 0.5657, 0.51, 0.0757], ["N", "1a", 0.6886, 0.133, 0.248], ["N", "1a", 0.7573, 0.8866, 0.5039], ["N", "1a", 0.8073, 0.6958, 0.7417], ["N", "1a", 0.9256, 0.3246, 0.9082]], "relaxed_in": "r²SCAN+rVV10", "starting_structure": "a measured one from the Crystallography Open Database"}, "ground_state": {"method": "r²SCAN+rVV10", "program": "our DFT code", "energy_above_hull_meV_per_atom": 322, "magnetic_order": "ferromagnetic", "kind_of_order_is_decided_in_this_method": false}, "notes_on_the_results": {"notes": ["The basins leave out 2% of the cell, where the density is under 0.001 electrons per bohr³.", "The remaining notes are on the crystal's structure and ground state.", "The magnetic order is undecided, since no order with opposed spins was tried.", "In r²SCAN+rVV10, a gap as narrow as this crystal's is often half the real one, or less."]}, "run_times": {"this_property": ["Our DFT code, r²SCAN+rVV10 single point with Bader charges (65 atoms, 72 k-points, spin-polarised): 6.7 min on 16 vCPUs (Intel Xeon)."]}}